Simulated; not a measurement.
{"formula": "Y4Ni2InSi4", "space_group": "C2/m", "property": "electric field gradients and quadrupole couplings", "method": {"name": "r²SCAN", "program": "our DFT code", "known_error": "In our tests on 74 crystals, 83 quadrupole couplings of various elements lay typically 10% from the measured ones, and within 25% four times in five, though small ones can be far off."}, "notes": ["The gradients are for atoms at rest. Vzz is the tensor's principal value of largest size. A coupling is the size of eQVzz/h, for the isotope's tabulated quadrupole moment Q (Stone, IAEA, INDC(NDS)-0833, 2021). A site's number counts its element's sites in the structure's order.", "Spin–orbit coupling is left out, which can move the gradients at and beside In. In our tests it moved some heavy elements' by next to nothing, and Bi's in Bi₂Se₃ by over half.", "The gradient at Ni is less sure than the known error says. In our repeats of gradients over 0.3 × 10²¹ V/m² that passed our other checks, our DFT code's and VASP's sizes differed by over a quarter at 17 of 48 sites of Ni and 12 of 44 of Ir, against 4% of all others."], "caution": "Some of these results are doubtful; see the notes after them.", "structure": {"cell": {"a": 15.284, "b": 4.175, "c": 6.939, "beta": 108.71}, "sites": [["Y", "4i", 0.345, 0, 0.0617], ["Y", "4i", 0.4095, 0, 0.6131], ["Ni", "4i", 0.2137, 0, 0.6473], ["In", "2a", 0, 0, 0], ["Si", "4i", 0.0637, 0, 0.655], ["Si", "4i", 0.2105, 0, 0.2885]], "relaxed_in": "r²SCAN", "starting_structure": "a calculated one, made by putting other elements into a structure from the Materials Project or the Crystallography Open Database and relaxing it with the learned potential PET-OMat"}, "values": {"sites": {"Y1": {"Vzz_1e21_V_per_m2": -6.24, "asymmetry": 0.59}, "Y2": {"Vzz_1e21_V_per_m2": 3.75, "asymmetry": 0.48}, "Ni": {"Vzz_1e21_V_per_m2": -2.22, "asymmetry": 0.81, "isotope": "61Ni", "quadrupole_coupling_size_MHz": 8.72, "highest_NQR_line_MHz": 4.81}, "In": {"Vzz_1e21_V_per_m2": -8.72, "asymmetry": 0.54, "Vzz_axis": "along b", "isotope": "115In", "quadrupole_coupling_size_MHz": 163, "highest_NQR_line_MHz": 26.5}, "Si1": {"Vzz_1e21_V_per_m2": -2.66, "asymmetry": 0.88}, "Si2": {"Vzz_1e21_V_per_m2": 3.62, "asymmetry": 0.16}}}, "ground_state": {"method": "r²SCAN", "program": "our DFT code", "energy_above_hull_meV_per_atom": 5, "magnetic_order": "none"}, "notes_on_the_results": {"notes": ["By Löwdin's projections, In's p orbital along the axis of Vzz holds 0.90 electrons, and the two across it 0.69 each on average. These counts move charge from anions to cations, so they compare only between sites with like neighbours, and to about 0.03 electron. In our tests such counts followed large changes of a gradient, but not always those of about 10%.", "At Y1, Y2, Ni, Si1 and Si2, a coarser mesh of k-points may change the gradient by up to a quarter, or by 0.04 × 10²¹ V/m² where it is small.", "Where the asymmetry is near 1, Vzz's sign and axis say little."]}, "run_times": {"this_property": ["Our DFT code, r²SCAN single point with electric field gradients, 2 runs (11 atoms): 18 s (432 k-points) and 20 s (972 k-points) on 16 vCPUs (AMD EPYC).", "Our DFT code, r²SCAN single point (11 atoms, 432 k-points): 18 s on 16 vCPUs (AMD EPYC).", "Together these used 15 vCPU-minutes."]}}